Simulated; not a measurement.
{"formula": "CsMgAsO4", "space_group": "R-3", "property": "electric field gradients and quadrupole couplings", "method": {"name": "r²SCAN", "program": "dft", "known_error": "In our tests on 74 crystals, 83 quadrupole couplings of various elements lay typically 10% from the measured ones, and within 25% four times in five, though small ones can be far off."}, "notes": ["The gradients are for atoms at rest. Vzz is the tensor's principal value of largest size. A coupling is the size of eQVzz/h, for the isotope's tabulated quadrupole moment Q (Stone, IAEA, INDC(NDS)-0833, 2021). A site's number counts its element's sites in the structure's order.", "The remaining notes are on the crystal's structure and ground state.", "The gap in r²SCAN is typically 20 to 30% too narrow, by our tests."], "structure": {"cell": {"a": 5.099, "c": 31.198}, "sites": [["Cs", "6c", 0, 0, 0.2105], ["Mg", "6c", 0, 0, 0.3351], ["As", "6c", 0, 0, 0.0548], ["O", "6c", 0, 0, 0.1084], ["O", "18f", 0.0057, 0.3206, 0.9627]], "relaxed_in": "r²SCAN", "starting_structure": "a guess, made by putting other elements into another crystal's structure, and relaxing or resizing it with learned potentials"}, "values": {"sites": {"Cs": {"Vzz_1e21_V_per_m2": 0.141, "asymmetry": 0.0, "isotope": "133Cs", "quadrupole_coupling_size_MHz": 0.012, "highest_NQR_line_MHz": 0.003}, "Mg": {"Vzz_1e21_V_per_m2": 0.063, "asymmetry": 0.0, "isotope": "25Mg", "quadrupole_coupling_size_MHz": 0.303, "highest_NQR_line_MHz": 0.091}, "As": {"Vzz_1e21_V_per_m2": -5.17, "asymmetry": 0.0, "Vzz_axis": "along c (towards a neighbouring O)", "isotope": "75As", "quadrupole_coupling_size_MHz": 38.9, "highest_NQR_line_MHz": 19.5}, "O1": {"Vzz_1e21_V_per_m2": 13.3, "asymmetry": 0.0, "isotope": "17O", "quadrupole_coupling_size_MHz": 8.25, "highest_NQR_line_MHz": 2.47}, "O2": {"Vzz_1e21_V_per_m2": 13.4, "asymmetry": 0.16, "isotope": "17O", "quadrupole_coupling_size_MHz": 8.3, "highest_NQR_line_MHz": 2.48}}}, "ground_state": {"method": "r²SCAN", "program": "dft", "energy_above_hull_meV_per_atom": 0, "magnetic_order": "none"}, "notes_on_the_results": {"notes": ["By Löwdin's projections, As's p orbital along the axis of Vzz holds 0.69 electrons, and the two across it 0.67 each on average. These counts move charge from anions to cations, so they compare only between sites with like neighbours, and to about 0.03 electron. In our tests an imbalance of under 0.2 electron followed the gradient poorly."]}, "run_times": {"this_property": ["r²SCAN single point with electric field gradients (14 atoms, 200 k-points): 18 s on 4 vCPUs (Intel Xeon).", "r²SCAN single point (14 atoms, 200 k-points): 24 s on 4 vCPUs (Intel Xeon).", "Together these used 2.8 vCPU-minutes."]}}